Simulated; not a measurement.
{"conductor": "RuAl (CsCl type)", "boundary": "Σ11 (113)[1-10] symmetric tilt boundary", "disorientation_deg": 50.5, "series": ["The resistance of grain boundaries in RuAl (CsCl type): symmetric tilt about [1-10]", "The resistance of grain boundaries in RuAl (CsCl type): symmetric tilt about [11-2]", "The resistance of grain boundaries in RuAl (CsCl type): the misorientation of the (113) twin, on other planes through [1-10]", "The resistance of the Σ11 (113)[1-10] symmetric tilt boundary in cubic conductors"], "method": "Landauer transmission at zero bias between two semi-infinite perfect crystals, from plane-wave PAW DFT in our DFT code, in r²SCAN, PBEsol and LAK (the meta-GGA of Lebeda, Aschebrock and Kümmel), all on one structure. The junction's potential comes from a slab of 109 atoms, with about 15 Å or more of each crystal, k-points that span 38 Å or more, a Gaussian smearing of 0.1 eV and no search for lower electronic states. The program then solved that slab again with Fermi–Dirac occupations at 300 K, on k-points that it chose for an error of 1% in the resistance (111 inequivalent ones in r²SCAN, where the table of runs counts the first run's). Each crystal's potential comes from a bulk run of its own. The plane waves fade out smoothly around 450 eV in r²SCAN, 360 eV in PBEsol and 570 eV in LAK. The conductance per area, G, is averaged over the electrons' energies at 300 K, with the atoms at rest, and is summed over 388 inequivalent k-points in r²SCAN, which the program refined. With G₁ and G₂ the perfect crystals' ballistic conductances, the specific resistance is 1/G − (1/G₁ + 1/G₂)/2, a formula that takes the arriving electrons' directions to be randomised. 1 fΩ m² is 10⁻¹⁵ Ω m².", "structure_found_by": "The clean boundary is flat, ordered and at 0 K. 488 trials on interatomic potentials, ranked by the learned potential PET-MAD, proposed its forms, at the crystal's own composition. r²SCAN relaxed the best in a periodic bicrystal, whose boundaries are about 13 Å apart, and this is the lowest that ended soundly, or the simplest that ties with it. It was then set between two perfect crystals at r²SCAN's lattice, which were held at the offset of that bicrystal's grains, and r²SCAN relaxed the 20 Å between them again, in a slab with about 7 Å or more of each.", "tests": "On 15 ordered grain boundaries in 11 conductors, 25 Å of each crystal in the slab changed the resistance by at most 0.5%. Relaxing a region about 10 Å thicker around each of those boundaries changed its resistance by at most 2%. As a second code, SIESTA with TBtrans repeated 200 of our smaller ordered boundaries in PBEsol, on the same structures and by the same formula. Of those, 95 had a guest, and 183 were drawn at random. It gave no result on 2 more. Our DFT code's whole resistance differed from SIESTA's by a median 1.3%, and by at most 20%.", "lab_check": "We found no usable measurement of the resistance of a boundary or fault in such a compound. On elemental metals' clean boundaries this method missed its lab check, as in earlier studies, since real polycrystals resisted up to several times as much.", "results": {"r²SCAN": {"specific_resistance_fOhm_m2": 0.615, "conductance_per_fOhm_m2": 0.7332, "perfect_crystal's_ballistic_conductance_per_fOhm_m2": 1.34, "percent_of_channels_reflected": 45.1, "program's_estimate_of_the_k_sum's_error_in_the_conductance_percent": 0.7}, "PBEsol": {"specific_resistance_fOhm_m2": 0.583, "conductance_per_fOhm_m2": 0.7521, "perfect_crystal's_ballistic_conductance_per_fOhm_m2": 1.34, "percent_of_channels_reflected": 43.8, "program's_estimate_of_the_k_sum's_error_in_the_conductance_percent": 0.6}, "LAK": {"specific_resistance_fOhm_m2": 0.667, "conductance_per_fOhm_m2": 0.7041, "perfect_crystal's_ballistic_conductance_per_fOhm_m2": 1.33, "percent_of_channels_reflected": 47.0, "program's_estimate_of_the_k_sum's_error_in_the_conductance_percent": 0.7}}, "range_across_methods_as_percent_of_their_mean": 13.6, "resistivity_that_one_such_boundary_across_a_line_every_10_nm_would_add_uOhm_cm": {"r²SCAN": 6.15, "PBEsol": 5.83, "LAK": 6.67}, "copper_calculated_likewise": {"boundary": "Σ5 (210)[001] symmetric tilt boundary", "specific_resistance_fOhm_m2": {"r²SCAN": 0.142, "PBEsol": 0.14, "LAK": 0.146}, "this_boundary's_over_that": {"r²SCAN": 4.3, "PBEsol": 4.2, "LAK": 4.6}}, "the_boundary": {"about": "In r²SCAN, for the clean boundary in the periodic bicrystal. A bond joins unlike atoms within 3.23 Å. An atom is disturbed if its neighbours lie, as a root mean square, over a tenth of the shortest bond from their places in either grain.", "lattice_constants_A": [2.983, 2.983, 2.983], "energy_J_m2": 1.764, "excess_volume_A3_per_A2": 0.31, "repeat's_area_A2": 29.5, "the_boundary's_plane_is": "a mirror", "disturbed_atoms_per_nm2": 30.5, "net_bonds_missing_per_nm2": 6.8, "shortest_distances_A": {"bicrystal": {"Al–Al": 2.78, "Al–Ru": 2.41, "Ru–Ru": 2.49}, "bulk": {"Al–Al": 2.98, "Al–Ru": 2.58, "Ru–Ru": 2.98}}}, "its_electrons": {"method": "r²SCAN", "percent_reflected_at_0.15_eV_below_the_Fermi_level_at_it_and_0.15_eV_above": [45, 45, 47], "least_and_most_Bader_charge_e": {"between_the_crystals": {"Al": [1.64, 2.13], "Ru": [-2.35, -1.82]}, "in_the_lower_crystal": {"Al": 2.12, "Ru": -2.12}}}, "structure": {"repeat_in_the_plane_A": [[4.2186, 0.0, 0.0], [2.1093, 6.9958, 0.0]], "lower_crystal": {"fills_the_heights_below_A": 3.076, "vectors_A": [[4.2186, 0.0, 0.0], [2.1093, 6.9958, 0.0], [2.1093, 1.908, 0.8994]], "atoms_A": [["Ru", 0.0, 0.0, 6.449], ["Al", 0.0, 1.272, 8.697]]}, "atoms_between_A": [["Al", 4.219, 3.817, 3.302], ["Ru", 4.219, 1.274, 3.744], ["Al", 2.109, 5.722, 4.199], ["Ru", 2.109, 3.18, 4.651], ["Al", 2.109, 0.632, 5.09], ["Ru", 4.219, 5.093, 5.56], ["Al", 4.219, 2.544, 5.998], ["Ru", 0.0, -0.006, 6.453], ["Al", 2.109, 4.451, 6.9], ["Ru", 2.109, 1.892, 7.33], ["Al", 4.219, 6.392, 7.842], ["Ru", 4.219, 3.827, 8.241], ["Al", 4.219, 1.264, 8.682], ["Ru", 2.109, 5.752, 9.149], ["Al", 2.109, 3.151, 9.497], ["Ru", 2.109, 0.712, 10.219], ["Al", 4.219, 5.151, 10.44], ["Ru", 4.219, 2.511, 10.908], ["Al", 2.109, 6.983, 11.484], ["Ru", 2.109, 4.41, 11.653], ["Al", 4.219, 3.859, 12.898], ["Al", 2.109, 1.907, 12.898], ["Ru", 4.219, 6.337, 12.898], ["Ru", 2.109, 4.41, 14.142], ["Al", 2.109, 6.983, 14.312], ["Ru", 4.219, 2.511, 14.887], ["Al", 4.219, 5.151, 15.355], ["Ru", 2.109, 0.712, 15.577], ["Al", 2.109, 3.151, 16.299], ["Ru", 2.109, 5.752, 16.646], ["Al", 4.219, 1.264, 17.114], ["Ru", 4.219, 3.827, 17.555], ["Al", 4.219, 6.392, 17.954], ["Ru", 2.109, 1.892, 18.466], ["Al", 2.109, 4.451, 18.896], ["Ru", 0.0, -0.006, 19.343], ["Al", 4.219, 2.544, 19.798], ["Ru", 4.219, 5.093, 20.236], ["Al", 2.109, 0.632, 20.706], ["Ru", 2.109, 3.18, 21.145], ["Al", 2.109, 5.722, 21.597], ["Ru", 4.219, 1.274, 22.051], ["Al", 4.219, 3.817, 22.494]], "upper_crystal": {"fills_the_heights_above_A": 22.72, "vectors_A": [[-4.2186, 0.0, 0.0], [-2.1093, -6.9958, 0.0], [-2.1093, -1.908, 0.8994]], "atoms_A": [["Ru", 0.0, 0.0, 19.347], ["Al", 0.0, -1.272, 21.595]]}}, "run_times": ["r²SCAN relaxation between two leads, in our DFT code (75 atoms): 11 s on one H200.", "r²SCAN transmission in our DFT code (109 atoms): 121 s on one H200.", "PBEsol transmission in our DFT code (109 atoms): 93 s on one H200.", "LAK transmission in our DFT code (109 atoms): 161 s on one H200."]}